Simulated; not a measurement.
{"formula": "La3Zr", "space_group": "I4/mmm", "property": "relaxed structure and formation energy", "method": {"name": "r²SCAN", "program": "dft", "known_error": "On alloys and other crystals with few anions or none in our tests, it missed measured formation enthalpies by 0.05 eV per atom and volumes by 1.5% on average. Its competing phases and elements may have used any of our builds. Put on one zero, their energies agreed within 0.13 meV per atom in nine of ten, but about one magnetic run in fifty ended in another state."}, "notes": ["A learned potential took the relaxation's first steps, and DFT finished it. No distortion of lower symmetry was looked for, except any that an order of spins or orbitals brings, so the crystal may be unstable against one.", "The hull is built from a list of measured and predicted phases of these elements, in the same method. Most of those were relaxed by a learned potential and then loosely by DFT, which in a few left the potential's cell as it was.", "In our tests the cohesive energies of 22 transition metals missed by 0.4 eV per atom on average, and a compound carries its elements' errors in proportion.", "The states at the Fermi level are averaged over about 0.1 eV.", "A label such as La1 counts that element's sites, in the structure's order."], "values": {"formation_energy_eV_per_atom": 0.162, "energy_above_hull_meV_per_atom": 162, "cohesive_energy_eV_per_atom": 4.21, "band_gap_eV": 0.0, "states_at_fermi_level_per_eV_per_atom": 1.36, "unenhanced_sommerfeld_coefficient_mJ_per_K2_per_mol_of_atoms": 3.2, "density_g_per_cm3": 6.55, "volume_Å3_per_atom": 32.21, "magnetic_order": "none", "dimensions_of_bonding": 3, "is_polar": false, "nearest_neighbours_Å": {"La–La": 3.55, "La–Zr": 3.55}, "neighbours": {"La1": "4 Zr at 3.55 Å and 8 La at 3.58 Å [cuboctahedron]", "La2": "8 La (4 at 3.55 and 4 at 3.58 Å) and 4 Zr at 3.58 Å [cuboctahedron]", "Zr": "12 La (4 at 3.55 and 8 at 3.58 Å) [cuboctahedron]"}, "lowest_mixture_of_other_formulas": [{"formula": "La", "share_of_atoms": 0.75}, {"formula": "Zr", "share_of_atoms": 0.25}], "energy_above_that_mixture_meV_per_atom": 162}, "structure": {"cell": {"a": 5.023, "c": 10.213}, "sites": [["La", "2a", 0, 0, 0], ["La", "4d", 0, 0.5, 0.25], ["Zr", "2b", 0, 0, 0.5]], "relaxed_in": "r²SCAN", "before_relaxation": {"source": "a calculated one from the Alexandria database", "space_group": "I4/mmm", "cell": {"a": 5.018, "c": 10.152}, "sites": [["La", "2a", 0, 0, 0], ["La", "4d", 0, 0.5, 0.25], ["Zr", "2b", 0, 0, 0.5]]}}, "notes_on_the_results": {"notes": ["The formation energy is relative to double hcp La and ω-Zr (lower in r²SCAN than its usual form).", "Another structure of this formula, one from the Materials Project in space group P6_3/mmc, lies 1 meV per atom above the crystal, which counts as a tie, and its volume is about 4% larger.", "No lower state came from starting with parallel or opposed spins."]}, "run_times": {"relaxation_and_ground_state": ["The learned potential PET-MAD, first guess at the structure, which DFT may not use (4 atoms): 8 s on 4 vCPUs (AMD EPYC).", "r²SCAN single point, 14 runs: from 6 s (4 atoms, 245 k-points, light settings) to 40 s (8 atoms, 128 k-points, spin-polarised, light settings) on 4 vCPUs (Intel Xeon), summing to 4.2 min.", "r²SCAN relaxation (4 atoms, 288 k-points, 5 steps): 14 s on 4 vCPUs (Intel Xeon).", "r²SCAN relaxation (4 atoms, 2,025 k-points, 5 steps): 16 s on 16 vCPUs (Intel Xeon).", "r²SCAN single point with band energies (4 atoms, 400 k-points, bands at 153 k-points): 10 s on 4 vCPUs (Intel Xeon).", "Together these used 23 vCPU-minutes."]}}